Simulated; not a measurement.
{"formula": "FeNi2Rh5", "space_group": "I4/mmm", "property": "plasma frequency and Fermi velocity", "method": {"name": "r²SCAN", "program": "The DFT code and BoltzTraP2 26.3.1", "known_error": "In our tests on 28 metals, its plasma frequencies missed the measured ones by 13% in the median and were mostly too high, most of all in the magnets Fe and FeSn, at 1.7 and 2.6 times the measured."}, "notes": ["BoltzTraP2 interpolated the bands from 1183 irreducible k-points. The sums over the Fermi surface are at 300 K, without spin–orbit coupling. The plasma frequency is Drude's, unscreened. All electrons are taken to have one mean free path λ, which isn't calculated. Correlations that make electrons heavier are left out.", "These are the figures of the magnetic order that is given, and can change much with that order.", "The remaining notes are on the crystal's structure and ground state.", "r²SCAN puts the magnetic metals Cr, Fe and Co too low in energy beside many of their compounds, so one that has been made can seem unstable, most of all where that element is among its competing phases.", "r²SCAN can give a metal moments that are too large, or that the real one lacks, and can choose the wrong order."], "structure": {"cell": {"a": 3.747, "c": 14.722}, "sites": [["Fe", "2a", 0, 0, 0], ["Ni", "4e", 0, 0, 0.2507], ["Rh", "2b", 0, 0, 0.5], ["Rh", "8g", 0, 0.5, 0.129]], "relaxed_in": "r²SCAN", "starting_structure": "a calculated one from the Alexandria database"}, "values": {"plasma_frequency_eV": 5.11, "rms_fermi_velocity_1e5_m_per_s": 3.67, "resistivity_times_mean_free_path_1e-16_ohm_m2": 7.82, "lowest_plasma_frequency_eV": 4.75, "highest_plasma_frequency_eV": 5.29, "resistivity_times_mean_free_path_along_best_axis_1e-16_ohm_m2": 7.37, "resistivity_times_mean_free_path_along_worst_axis_1e-16_ohm_m2": 8.94, "spin_polarisation_of_current_percent": 14}, "ground_state": {"method": "r²SCAN", "program": "dft", "energy_above_hull_meV_per_atom": 43, "magnetic_order": "ferromagnetic"}, "notes_on_the_results": {"notes": ["The plasma frequency is 5.29 eV in the ab plane and 4.75 along c, with a root mean square of 5.11.", "The resistivity times λ is 7.37 × 10⁻¹⁶ Ω m² in the ab plane and 8.94 along c, with a harmonic mean of 7.82.", "The mean plasma frequency is 3.86 eV for the majority spin and 3.35 eV for the minority spin, which add in squares. In these sums the two spins have 0.40 and 0.56 states per eV and atom, with root-mean-square velocities of 4.30 and 3.14 × 10⁵ m/s. With one relaxation time, the current's spin polarisation is 14%, in favour of the majority spin."]}, "run_times": {"this_property": ["r²SCAN single point with band energies, 10 runs (8 atoms, 1,125 k-points, spin-polarised): from 11 s (bands at 180 k-points) to 36 s (bands at 320 k-points) on 16 vCPUs (AMD EPYC), summing to 3.6 min.", "BoltzTraP2, band interpolation and Boltzmann transport, 4 runs (8 atoms): from 7 s (20 bands, 87 irreducible k-points) to 23 s (20 bands, 1,183 irreducible k-points) on 4 vCPUs (AMD EPYC), summing to 54 s.", "Together these used 61 vCPU-minutes."]}}